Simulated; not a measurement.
{"formula": "Cu5SnO4(BO3)2", "space_group": "P2_1/c", "property": "vacancy", "of": {"defect": "O vacancy", "site": ["O", "4e", 0.0948, 0.1092, 0.4111], "charge": 0}, "method": {"name": "r²SCAN supercell, relaxed in a fixed cell", "program": "dft", "known_error": "In 25 pure metals the vacancy's energy was 0.3 eV from the measured one on average and up to 1.1 eV off, and O's in twelve oxides 0.8 eV and up to 1.9; no alloy or metallic compound was checked, and of magnetic compounds only two oxides, whose O vacancies were 0.3 and 0.9 eV too high."}, "notes": ["It is in a ferrimagnetic supercell of 144 atoms that repeats every 11.5 Å.", "In the compound the chemical potential of O is at most its element's, and wherever it is lower, the vacancy costs less by as much.", "Only the neutral defect was calculated, though in a crystal with a gap a charged one may cost less.", "An element's sites are numbered in the order in which the structure lists them.", "The values leave out spin–orbit coupling.", "The remaining notes are on the crystal's structure and ground state.", "r²SCAN can choose the wrong magnetic order, or give one to a crystal that really has none."], "caution": "The crystal's structure or ground state is in some doubt; see the notes after the results.", "structure": {"cell": {"a": 6.397, "b": 9.599, "c": 12.184, "beta": 94.2}, "sites": [["Cu", "2a", 0, 0, 0], ["Cu", "2b", 0.5, 0, 0], ["Cu", "4e", 0.0243, 0.0001, 0.2792], ["Cu", "4e", 0.2028, 0.7339, 0.6233], ["Cu", "4e", 0.2596, 0.5188, 0.9994], ["Cu", "4e", 0.4644, 0.5236, 0.225], ["Sn", "4e", 0.2906, 0.2352, 0.8762], ["B", "4e", 0.1804, 0.7247, 0.3675], ["B", "4e", 0.3188, 0.2477, 0.1287], ["O", "4e", 0.0255, 0.105, 0.8552], ["O", "4e", 0.0948, 0.1092, 0.4111], ["O", "4e", 0.1607, 0.6581, 0.2668], ["O", "4e", 0.1757, 0.6535, 0.4656], ["O", "4e", 0.2124, 0.6336, 0.8673], ["O", "4e", 0.2946, 0.1111, 0.628], ["O", "4e", 0.3268, 0.1745, 0.2259], ["O", "4e", 0.3287, 0.1674, 0.036], ["O", "4e", 0.4311, 0.6396, 0.0955], ["O", "4e", 0.5047, 0.5792, 0.6442]], "relaxed_in": "r²SCAN", "starting_structure": "a calculated one from the Open Quantum Materials Database"}, "values": {"formation_energy_with_its_atom_put_in_its_element_eV": 3.11, "the_same_with_no_atom_moved_eV": 3.54, "element_as": "O₂ molecules", "change_of_net_moment_muB": 0.0}, "ground_state": {"method": "r²SCAN", "program": "dft", "energy_above_hull_meV_per_atom": 43, "magnetic_order": "ferrimagnetic"}, "notes_on_the_results": {"notes": ["Of the sites that DFT relaxed, the cheapest is O2.", "Relaxing moves the nearest atoms: 2 Cu by 0.16 Å inwards on average; 1 Sn by 0.11 Å inwards.", "The crystal's gap in r²SCAN is 0.96 eV, and the vacancy leaves 1.0 electrons in it, about 0.3 eV above the valence band. Further filled levels lie up to about 0.1 eV above the valence band.", "A learned potential (PET-OMat) gave DFT its first guesses, and found no other low minimum by pushing the atoms around this vacancy. Also relaxed: O9, 0.31 eV higher (its largest move is Sn's 0.23 Å and its highest filled level lies about 0.8 eV above the valence band); O10, 0.48 eV higher (its largest move is Sn's 0.26 Å and its shortest new contact is Cu–Sn at 2.90 Å); O1, 0.75 eV higher (its largest move is Cu's 0.12 Å and its highest filled level lies about 0.4 eV above the valence band). Further sites were relaxed only with that potential, which puts O5, O3, O7 and 3 more higher, though it can misrank them.", "The remaining notes are on the crystal's structure and ground state.", "Without a U, the gap in r²SCAN of a compound with moments on an open d shell can be several times too narrow."]}, "run_times": {"this_property": ["Choice of a supercell: 1 s on 16 vCPUs (AMD EPYC).", "The learned potential PET-OMat, relaxations of a supercell with a vacancy (143 atoms, 10 defect positions): 3.1 min on 16 vCPUs (Intel Xeon).", "r²SCAN relaxation in a fixed cell, 5 runs (8 k-points, spin-polarised): from 5.0 min (143 atoms, 5 steps) to 8.8 min (144 atoms, 5 steps) on 16 vCPUs (Intel Xeon), summing to 34 min.", "r²SCAN single point, 9 runs (spin-polarised): from 32 s (72 atoms, 16 k-points) to 15 min (143 atoms, 30 k-points) on 16 vCPUs (Intel Xeon), summing to 44 min.", "Together these used 22 vCPU-hours.", "Its runs, timed or not, include those on the perfect crystal, but not any shared ones behind its element's energy."]}}